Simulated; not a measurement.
{"formula": "K3CrPu2S6", "space_group": "C2/m", "property": "effective masses", "method": {"name": "r²SCAN without spin–orbit coupling or phonons, as the bare bands' conductivity masses, averaged over each edge's carriers at 300 K", "program": "The DFT code and BoltzTraP2 26.3.1", "known_error": "We have no test on magnets or on f bands, whose masses depend strongly on the functional."}, "notes": ["A carrier's mass is the harmonic mean over directions.", "The distance to the next band is the least at one k-point, among the states within 0.1 eV of the edge.", "A density-of-states mass is that of one band with both spins which would hold as many carriers.", "The moments are held in their order, which a real crystal may have lost at 300 K. Another order, even of nearly the same energy, can halve or double a heavy mass.", "In reality an actinide's 5f bands are much changed by spin–orbit coupling and by correlation, which are left out, so the figures for any edge that is made of them are only a rough guide.", "Coordinates of k are in the reciprocal axes of the conventional cell.", "The remaining notes are on the crystal's structure and ground state.", "A partly filled 5f shell has several states in r²SCAN, and a calculation can end in one that is up to 0.1 eV per atom above the lowest, with another gap and another ranking of the magnetic orders.", "r²SCAN puts the filled 5f levels of plutonium too high and the empty ones too low, so the real gap may be much wider than r²SCAN's.", "The ground state's two gaps alone don't show whether spin–orbit coupling has inverted the bands.", "r²SCAN can choose the wrong magnetic order, or give one to a crystal that really has none."], "caution": "Some of these results are doubtful; see the notes after them.", "structure": {"cell": {"a": 6.973, "b": 11.926, "c": 7.623, "beta": 107.84}, "sites": [["K", "2a", 0, 0, 0], ["K", "4g", 0, 0.3308, 0], ["Cr", "2d", 0, 0.5, 0.5], ["Pu", "4h", 0, 0.1672, 0.5], ["S", "4i", 0.2619, 0, 0.6928], ["S", "8j", 0.2175, 0.3473, 0.6959]], "relaxed_in": "r²SCAN", "starting_structure": "a calculated one from the Alexandria database"}, "values": {"electron_mass_mₑ": 3.0, "electron_masses_by_direction_mₑ": {"along a": 1.9, "along b": 2.3, "normal to the ab plane": 18}, "electron_density_of_states_mass_mₑ": 3.0, "effective_density_of_conduction_states_at_300_K_per_cm3": 1.3e+20, "conduction_bottom_at": "Γ", "distance_to_the_next_conduction_band_of_its_spin_eV": 0.0, "distance_to_the_conduction_bottom_of_the_other_spin_eV": 1.0, "hole_mass_mₑ": 2.8, "hole_masses_by_direction_mₑ": {"at 3° from a": 1.1, "along b": 6.6, "at 3° from the normal to the ab plane": 19}, "hole_density_of_states_mass_mₑ": 1.8, "effective_density_of_valence_states_at_300_K_per_cm3": 6.3e+19, "valence_top_at": "Γ", "distance_to_the_next_valence_band_of_its_spin_eV": 0.03, "distance_to_the_valence_top_of_the_other_spin_eV": 1.64}, "ground_state": {"method": "r²SCAN", "program": "dft", "energy_above_hull_meV_per_atom": 55, "magnetic_order": "ferromagnetic", "kind_of_order_is_decided_in_this_method": false}, "notes_on_the_results": {"notes": ["HSE06 puts the conduction bottom near k = (0.67, 0, −0.33), so the electrons' masses may differ from these.", "The gap of these bands, 0.46 eV, is well under HSE06's, 1.61, so their edges may be other states than the real ones, or have other shapes.", "The real crystal may be a metal, without these band edges.", "The remaining notes are on the crystal's structure and ground state.", "The ground state's moments on plutonium are the spins alone, without the orbital moments that spin–orbit coupling brings. The real moments on plutonium, and their order, may be quite different, or they may vanish.", "The magnetic order is undecided, since the lowest states are too close to rank with confidence.", "The gap depends on the order: in r²SCAN and on the same k-points, another state, with opposed spins and no net moment, has a gap that is 0.06 eV wider."]}, "run_times": {"this_property": ["r²SCAN single point with band energies, 6 runs (12 atoms, 192 k-points, spin-polarised): from 76 s (bands at 9 k-points) to 6.0 min (bands at 262 k-points) on 16 vCPUs (Intel Xeon), summing to 16 min.", "BoltzTraP2, band interpolation and Boltzmann transport (12 atoms, 10 bands, 585 irreducible k-points): 28 s on 4 vCPUs (AMD EPYC).", "Together these used 4.4 vCPU-hours."]}}